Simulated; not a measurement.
{"formula": "PbFe2(AsO4)2(OH)2", "space_group": "C2/m", "property": "band gap", "method": {"name": "HSE06, without phonons or spin–orbit coupling, but for the values that name the coupling", "program": "dft", "known_error": "In our tests on 44 magnetic insulators of 3d metals, HSE06 missed the measured gap, mostly an edge of absorption, by 0.7 eV on average, and was usually too wide."}, "notes": ["Whether the gap is direct is judged in the zone of the magnetic cell, which is twice as large as the crystal's primitive cell and folds its bands.", "Excitations within a partly filled d shell can absorb light far below this gap.", "That is with the moments along c, and is only an estimate, since a magnet's band edges may be other states in the two methods.", "The remaining notes are on the crystal's structure and ground state.", "r²SCAN+U can choose the wrong magnetic order, or give one to a crystal that really has none."], "values": {"band_gap_eV": 3.22, "gap_type": "indirect", "least_direct_gap_eV": 3.25, "band_gap_with_spin_orbit_eV": 3.2, "sizes_of_the_largest_moments_within_atomic_spheres_μB": {"Fe": 4.04}}, "structure": {"cell": {"a": 9.109, "b": 6.23, "c": 7.624, "beta": 114.01}, "sites": [["Pb", "2a", 0, 0, 0], ["Fe", "4f", 0.25, 0.25, 0.5], ["H", "4i", 0.2156, 0, 0.7383], ["As", "4i", 0.4194, 0, 0.2155], ["O", "4i", 0.1776, 0, 0.5983], ["O", "4i", 0.283, 0, 0.991], ["O", "4i", 0.3121, 0, 0.3591], ["O", "8j", 0.0353, 0.2761, 0.269]], "relaxed_in": "r²SCAN+U (U = 2.5 eV on Fe)", "starting_structure": "a measured one from the Crystallography Open Database"}, "ground_state": {"method": "r²SCAN+U", "program": "dft", "energy_above_hull_meV_per_atom": 6, "band_gap_eV": 2.29, "band_gap_with_spin_orbit_eV": 2.27, "magnetic_order": "antiferromagnetic"}, "notes_on_the_results": {"notes": ["The gap with spin–orbit coupling is HSE06's, less the 0.02 eV that the coupling takes from the gap in r²SCAN+U on this structure."]}, "run_times": {"this_property": ["HSE06 single point with band energies (34 atoms, 24 k-points, bands at 4 k-points, spin-polarised): 1.8 min on 16 vCPUs (AMD EPYC)."]}}